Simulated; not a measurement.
{"formula": "Ti5Si", "space_group": "Cmmm", "property": "Bader charges", "method": {"name": "r²SCAN, with Bader's analysis of the density", "program": "our DFT code", "known_error": "In our tests on over 100 crystals, our DFT code's and VASP's mean charges of an element differed by 0.01 e in the median, and by about 0.3 e at most, in perchlorates, where our DFT code's match a calculation with all the electrons."}, "notes": ["Sites are numbered by element in the order of the structure's list, and are given only where an element's atoms differ by 0.05 e or more.", "A Bader charge is not an oxidation state: in a salt it's usually smaller, and in an alloy it also counts how the atoms share the space.", "Our own script averages the atoms' charges, and gives any maximum of the density on a bond between two like atoms of a non-metal or metalloid to those atoms.", "Electrons between the atoms, as in an electride, count as an atom's unless the density has a maximum there."], "caution": "The crystal's structure or ground state is in some doubt; see the notes after the results.", "values": {"mean_charges_e": {"Ti": 0.39, "Si": -1.93}, "charges_of_unlike_sites_e": {"Ti1": 0.56, "Ti2": 0.4, "Ti3": 0.29}, "mean_basin_volumes_Å3": {"Ti": 14.9, "Si": 23.1}}, "structure": {"cell": {"a": 3.88, "b": 13.118, "c": 3.828}, "sites": [["Ti", "2a", 0, 0, 0], ["Ti", "4i", 0, 0.3455, 0], ["Ti", "4j", 0, 0.1637, 0.5], ["Si", "2c", 0.5, 0, 0.5]], "relaxed_in": "r²SCAN", "starting_structure": "a calculated one from the Alexandria database"}, "ground_state": {"method": "r²SCAN", "program": "our DFT code", "energy_above_hull_meV_per_atom": 75, "magnetic_order": "antiferromagnetic"}, "notes_on_the_results": {"notes": ["The remaining notes are on the crystal's structure and ground state.", "Another structure of this formula, one from the Materials Project in space group R32, lies 22 meV per atom below the crystal.", "Only some starts reach its moments, and DFT often gives such a metal moments that the real one lacks, so this one's may not be real."]}, "run_times": {"this_property": ["Our DFT code, r²SCAN single point with Bader charges (12 atoms, 540 k-points, spin-polarised): 28 s on 16 vCPUs (AMD EPYC)."]}}